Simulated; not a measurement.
{"formula": "Fe7SnN2", "space_group": "P4/mmm", "property": "optical response and colour of a metal", "method": {"name": "r²SCAN", "program": "dft", "known_error": "In our tests on 21 metals, its reflectance near 633 nm missed the measured one by 4 percentage points in the median, but by 19 to 28 in copper, TiN and AuAl₂, and in an earlier test by 38 in VN."}, "notes": ["The spectrum is that of independent particles, without local fields or spin–orbit coupling. The free electrons' damping isn't calculated, but taken as 0.1 eV. The transitions between bands are smeared by 0.1 eV, and their lifetimes, which would smooth peaks and dips, are left out.", "A reflectance is a flat surface's at normal incidence, and the colour is that of its mirror reflection in daylight. They and ε are means over polarisations. The film is free-standing and has that mean ε, and the sunlight is AM1.5G. The sphere is far smaller than the wavelength, and a value for a range is a mean over photon energy.", "These are the figures of the magnetic order that is given, and can change much with that order. The plasma energy and colour can be far off if the moments are false.", "The lowest plasmon is taken as the first energy at which ε₁ rises through zero with an ε₂ under 2, or under 5 if that zero is sharp. The strongest peak of energy loss can lie far higher. Over 8 eV ε₁ often grazes zero, so the plasmon can be many eV wide, and another zero could have counted. Its energy hasn't been tested against measurement.", "The remaining notes are on the crystal's structure and ground state.", "The search of magnetic orders also led to another form, with space group P4/mmm and 11.73 Å³ per atom, which is 5 meV per atom lower.", "r²SCAN can give a metal moments that are too large, or that the real one lacks, and can choose the wrong order."], "structure": {"cell": {"a": 3.87, "c": 7.703}, "sites": [["Fe", "1a", 0, 0, 0], ["Fe", "1b", 0, 0, 0.5], ["Fe", "1c", 0.5, 0.5, 0], ["Fe", "4i", 0, 0.5, 0.2364], ["Sn", "1d", 0.5, 0.5, 0.5], ["N", "2g", 0, 0, 0.2478]], "relaxed_in": "r²SCAN", "starting_structure": "a calculated one, made by putting other elements into a structure from the Materials Project or the Crystallography Open Database and relaxing it with the learned potential PET-OMat"}, "values": {"unscreened_plasma_energy_of_free_electrons_eV": 2.35, "least_unscreened_plasma_energy_over_polarisations_eV": 1.79, "polarisation_of_plasmon_and_onset": "across c", "lowest_plasmon_eV": 15.97, "interband_onset_eV": null, "reflectance_percent": {"450 nm": 52, "550 nm": 56, "633 nm": 55, "650 nm": 55}, "permittivity_at_633_nm": {"ε1": 2.3, "ε2": 23}, "interband_ε2": {"0.5 eV": 58, "0.75 eV": 50, "1 eV": 45, "1.25 eV": 39, "1.5 eV": 28, "2 eV": 23, "3 eV": 14, "5 eV": 8.1}, "colour_CIELAB": {"L*": 80, "a*": -3, "b*": 3, "C*": 4}, "sunlight_absorbed_by_an_opaque_piece_percent": 42, "daylight_through_a_10_nm_film_percent": 19, "width_of_hyperbolic_range_eV": 0.0, "absorption_of_a_small_sphere_in_water_um2_per_um3": {"400 to 700 nm": 14, "700 to 1350 nm": 4.4}, "mean_interband_ε2_from_800_to_2500_nm": 44}, "ground_state": {"method": "r²SCAN", "program": "dft", "energy_above_hull_meV_per_atom": 94, "magnetic_order": "ferromagnetic"}, "notes_on_the_results": {"notes": ["The free electrons' plasma energy is 2.35 eV (2.6 across c and 1.8 along c). The plasmon is given for light polarised across c, where the crystal conducts best. That polarisation's ε₁ first rises through zero at 0.28 eV, but with an ε₂ of 92 that is too damped to count as a plasmon. The lowest zero that is sharp, or has little loss, is the plasmon at 15.97 eV.", "For light polarised across c, the ε₂ of the transitions between bands is already over 1 at 0.3 eV, the lowest energy that is looked at, so no onset is given. A clear window, in which it stays under 1 just above the plasmon, is looked for only where the plasmon lies under 5 eV.", "The absorption of a small sphere of it in water has no strong, clear peak between 0.5 and 5 eV, but rises to 58 μm² per μm³ by 5 eV. The sphere's plasmon needs ε₁ near −3.5 and a small ε₂.", "From 1.22 eV to 1.50 eV, ε₁ is negative for one polarisation and positive for another, and that is the widest of several such stretches. But to count as hyperbolic it has to be larger in size than ε₂ in both, and no such range is 0.05 eV wide. Within that stretch it comes nearest at 1.37 eV, where ε is −4.0 + 31i across c and 5.2 + 39i along c."]}, "run_times": {"this_property": ["r²SCAN single point with independent-particle optics (10 atoms, 810 k-points, 73 empty bands, k·p interpolation between the k-points, spin-polarised): 57 min on 4 vCPUs (AMD EPYC 9R45)."]}}